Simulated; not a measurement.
{"formula": "CaBiSbO6", "space_group": "P-31c", "property": "lattice thermal conductivity", "of": {"temperature_K": 300}, "method": {"name": "the phonons' Boltzmann equation with three-phonon, four-phonon and isotope scattering, and wave-like tunnelling between branches, on forces from r²SCAN", "program": "The DFT code, phono3py 4.13 and FourPhonon 1.3, with our own scripts for the force constants", "known_error": "In our test of r²SCAN near 300 K on 44 crystals that are bonded in three dimensions, it lay typically 13% above single crystals' measured values and 50% above polycrystals', and one in ten was off by a factor of 2."}, "notes": ["Bi and Sb are ordered here on sites with like surroundings, over which a real sample may mix them at random. The conductivity is the ordered model's. Scattering by disorder is left out, so the disordered alloy's may be several times lower, above all where it mixes unlike masses.", "The conductivity is a mean over directions, for the perfect lattice as it is at 0 K, whether or not that survives to this temperature.", "The force constants were fitted to the forces in 78 randomly displaced supercells, with Born charges found by perturbation theory with r²SCAN.", "The strongest bonds set the cubic forces' share, which says little of a loosely held atom.", "The carriers' medians are weighted by the heat that each mode carries, and that of the free path needn't be the product of the other two. These medians follow whichever modes still carry the heat, so more scattering can raise them.", "The carriers' speed along a direction is only its part that way, and the figures that name no direction are of the mean.", "Branches are counted from the lowest at each wavevector.", "The phonons' mesh has 405 wavevectors, and a listed mode's share of the heat is that of all its equivalent wavevectors together. The modes nearest Γ also stand for the longer waves that the mesh misses, so their shares, and those of the lowest frequencies, depend on the mesh.", "Tunnelling between branches is in the conductivity, and is left out of the shares of the heat and of the medians.", "Wavevectors q are in the reciprocal axes of the conventional cell.", "The vibrations are calculated without spin–orbit coupling, which can shift them with such heavy atoms.", "The remaining notes are on the crystal's structure and ground state.", "The gap in r²SCAN is typically 20 to 30% too narrow, by our tests."], "values": {"conductivity_W_per_m_K": 7.3, "conductivity_by_axis_W_per_m_K": {"a": 9.2, "b": 9.2, "c": 3.6}, "isotopically_pure_conductivity_W_per_m_K": 7.4, "conductivity_in_100_nm_grains_W_per_m_K": 4.6, "conductivity_by_axis_within_one_100_nm_grain_W_per_m_K": {"a": 5.7, "b": 5.7, "c": 2.4}, "frequency_below_which_heat_is_carried_in_100_nm_grains_cm-1": {"50%": 81, "90%": 223}, "percent_of_heat_by_the_lowest_three_branches_in_100_nm_grains": 43, "lattice_thermal_diffusivity_mm2_per_s": 3.2, "isochoric_heat_capacity_MJ_per_m3_K": 2.26, "heat_carriers": {"median_free_path_nm": 40, "median_speed_km_per_s": 2.6, "median_lifetime_ps": 16, "percent_of_heat_capacity_that_carries_half_the_heat": 1.2}, "heat_carriers_along_the_best_direction": {"median_speed_km_per_s": 2.4, "median_lifetime_ps": 15, "percent_of_heat_capacity_that_carries_half_the_heat": 0.67}, "heat_carriers_along_the_worst_direction": {"median_speed_km_per_s": 1.5, "median_lifetime_ps": 20, "percent_of_heat_capacity_that_carries_half_the_heat": 0.62}, "frequency_below_which_heat_is_carried_cm-1": {"50%": 60, "90%": 178}, "percent_of_heat_by_frequency_cm-1": {"0 to 50": 36, "50 to 100": 38, "100 to 150": 15, "150 to 200": 4, "200 to 250": 3, "250 to 300": 2, "over 300": 3}, "percent_of_heat_by_branch": {"1": 16, "2": 16, "3": 24, "4": 3, "5": 11, "6": 5, "7 to 54": 25}, "modes_that_carry_the_most_heat": [{"branch": 3, "at": "q = (1/9, 0, 0)", "equivalent_wavevectors": 6, "frequency_cm-1": 48, "speed_km_per_s": 5.9, "lifetime_ps": 53, "percent_of_heat": 11.9}, {"branch": 3, "at": "q = (1/9, 0, 1/5)", "equivalent_wavevectors": 12, "frequency_cm-1": 53, "speed_km_per_s": 5.2, "lifetime_ps": 21, "percent_of_heat": 6.1}, {"branch": 1, "at": "q = (1/9, 0, 1/5)", "equivalent_wavevectors": 12, "frequency_cm-1": 27, "speed_km_per_s": 2.5, "lifetime_ps": 48, "percent_of_heat": 3.3}, {"branch": 2, "at": "q = (1/9, 0, 1/5)", "equivalent_wavevectors": 12, "frequency_cm-1": 29, "speed_km_per_s": 2.9, "lifetime_ps": 33, "percent_of_heat": 3.0}, {"branch": 1, "at": "q = (1/9, 0, 0)", "equivalent_wavevectors": 6, "frequency_cm-1": 20, "speed_km_per_s": 2.5, "lifetime_ps": 70, "percent_of_heat": 2.8}, {"branch": 2, "at": "q = (1/9, 0, 0)", "equivalent_wavevectors": 6, "frequency_cm-1": 25, "speed_km_per_s": 3.1, "lifetime_ps": 34, "percent_of_heat": 2.2}, {"branch": 5, "at": "q = (1/9, 1/9, 1/5)", "equivalent_wavevectors": 6, "frequency_cm-1": 80, "speed_km_per_s": 4.9, "lifetime_ps": 20, "percent_of_heat": 2.1}, {"branch": 2, "at": "q = (2/9, −1/9, 1/5)", "equivalent_wavevectors": 6, "frequency_cm-1": 41, "speed_km_per_s": 2.6, "lifetime_ps": 70, "percent_of_heat": 1.9}], "heat_capacity_weighted_anharmonic_linewidth_percent_of_frequency": 1.2, "cubic_forces_at_classical_thermal_displacements_percent_of_harmonic": 14, "four_phonon_percent_of_heat_carrying_phonons_scattering": 3, "tunnelling_percent_of_conductivity": 3}, "structure": {"cell": {"a": 5.399, "c": 10.014}, "sites": [["Ca", "2b", 0, 0, 0], ["Bi", "2c", "1/3", "2/3", 0.25], ["Sb", "2d", "2/3", "1/3", 0.25], ["O", "12i", 0.0154, 0.3719, 0.6386]], "relaxed_in": "r²SCAN", "starting_structure": "a calculated one from the Alexandria database"}, "ground_state": {"method": "r²SCAN", "program": "dft", "energy_above_hull_meV_per_atom": 40, "magnetic_order": "none"}, "notes_on_the_results": {"notes": ["The conductivity would be 3% higher without four-phonon scattering, and unchanged in the relaxation-time approximation.", "Our own correction for the longest sound waves, which phono3py's mesh samples poorly, gives 13% of the conductivity.", "The grains' walls are taken to scatter every phonon. The conductivity in grains includes 0.26 W/(m K) of tunnelling, which was calculated again with the walls' scattering added to the modes' widths. The values by axis within one grain include tunnelling.", "Tunnelling isn't calculated again for the mean values without four-phonon scattering and with one isotope of each element, but is held at 0.26 W/(m K).", "By the fitted force constants, the lowest optical mode at Γ is 62 cm⁻¹, moving the atoms mostly perpendicular to c, with 52% of its kinetic energy on Bi, 28% on Sb and 20% on O; and the lowest mode of the waves that double the cell, at A, is 42 cm⁻¹, moving the atoms mostly perpendicular to c, with 48% of its kinetic energy on Bi, 27% on Sb and 20% on O. A mode can be low because its atoms are heavy, so these shares needn't show which atom is held most loosely.", "A separate calculation of its harmonic spectrum, by frozen waves, found no imaginary mode at its own wavevectors."]}, "run_times": {"this_property": ["Drawing of randomly displaced supercells: 3 s on 4 vCPUs (AMD EPYC).", "r²SCAN single point, 76 runs: from 6 s (54 atoms, 2×2×2 k-mesh) to 24 s (90 atoms, 2×2×2 k-mesh) on 16 vCPUs, summing to 17 min.", "r²SCAN single point, 6 runs (54 atoms, 6 k-points): 16 to 26 s each on 4 vCPUs (AMD EPYC), summing to 2.4 min.", "r²SCAN DFPT permittivity and Born charges with their ground state (18 atoms, 75 k-points, further k-points of its own for the field's response): 19 s on 16 vCPUs (AMD EPYC).", "phono3py and FourPhonon, phonon Boltzmann transport with three-phonon scattering and randomly sampled four-phonon processes, after a fit of force constants to given forces (18 atoms, 405 three-phonon q-points): 5.0 min on 16 vCPUs (AMD EPYC).", "Together these used 6.1 vCPU-hours."]}}